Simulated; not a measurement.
{"formula": "Hf2FeB2", "space_group": "Cmmm", "property": "magnetic ground state among collinear orders", "method": {"name": "r²SCAN", "program": "dft", "known_error": "On metals of V to Ni other than oxides and halides in our tests, it told rightly whether a magnet has a net moment or is an antiferromagnet in 82 of 96, made strong magnets' net moments 14% too large on average, and gave moments to 13 of 22 that have no magnetic order. Its competing phases and elements may have used any of our builds. Put on one zero, their energies agreed within 0.13 meV per atom in nine of ten, but about one magnetic run in fifty ended in another state."}, "notes": ["The moments are spins alone, and a site's is that within a sphere whose radius is about 0.4 of its atom's shortest bond.", "The values with spin–orbit coupling rest on a further run, with no atom moved and the spins started along c. All the others leave it out.", "r²SCAN puts the magnetic metals Cr, Fe and Co too low in energy beside many of their compounds, so one that has been made can seem unstable, most of all where that element is among its competing phases.", "Plain r²SCAN's moments in the antiferromagnetic metals that we tested were about right where the measured ones are large, but 1 to 2 μB too high where those are about 2 μB or less. Plain r²SCAN also gives moments, small or large, to many metals that have no magnetic order."], "caution": "Some of these results are doubtful; see the notes after them.", "structure": {"cell": {"a": 3.164, "b": 11.563, "c": 3.373}, "sites": [["Hf", "4i", 0, 0.1318, 0], ["Fe", "2c", 0.5, 0, 0.5], ["B", "4j", 0, 0.2908, 0.5]], "relaxed_in": "r²SCAN", "starting_structure": "a calculated one from the Open Quantum Materials Database"}, "values": {"magnetic_order": "antiferromagnetic", "kind_of_order_is_decided_in_this_method": true, "net_moment_μB_per_formula_unit": 0.0, "site_moments_μB": {"Hf": [0.12, -0.12], "Fe": [1.49, -1.49]}, "with_spin_orbit": {"sizes_of_spin_moments_μB": {"Fe": 1.57}}, "without_it_on_the_same_k_points": {"sizes_of_spin_moments_μB": {"Fe": 1.57}}, "list_of_orders": [{"order": "the ground state's order (spins opposed in none of the Fe–Fe pairs at 3.16 Å, none at 3.37 Å and all at 5.99 Å)", "energy_meV_per_magnetic_atom": -7.2}, {"order": "spins opposed in none of the Fe–Fe pairs at 3.16 Å, none at 3.37 Å and half at 5.99 Å", "energy_meV_per_magnetic_atom": -5.3}, {"order": "parallel spins", "energy_meV_per_magnetic_atom": 0}, {"order": "spins opposed in all of the Fe–Fe pairs at 3.16 Å, none at 3.37 Å and half at 5.99 Å (1.1 μB on Fe)", "energy_meV_per_magnetic_atom": 10.1}]}, "ground_state": {"method": "r²SCAN", "program": "dft", "energy_above_hull_meV_per_atom": 76}, "notes_on_the_results": {"notes": ["By their coarse meshes of k-points, the list's energies can be several meV off.", "Spins are parallel out to 4.63 Å, and opposed in all of the Fe–Fe pairs at 5.99 Å and in none at 6.33 Å. The spins form alternating (010) layers, 5.8 Å apart.", "This is the lowest state found from 14 collinear starts. The list's distances and energies, per Fe, are from rougher runs with fewer k-points, on the structure relaxed from parallel spins. With the two compared states relaxed and with the full k-points, this state lies 10.1 meV per Fe below parallel spins. The list leaves out further states, from +21 up."]}}